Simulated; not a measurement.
{"formula": "Ba3CaSn2", "space_group": "Ibam", "property": "lattice thermal conductivity", "of": {"temperature_K": 300}, "method": {"name": "the phonons' Boltzmann equation with three-phonon, four-phonon and isotope scattering, and wave-like tunnelling between branches, on forces from r²SCAN", "program": "The DFT code, phono3py 4.13 and FourPhonon 1.3, with our own scripts for the force constants", "known_error": "In our test of r²SCAN near 300 K on 44 crystals that are bonded in three dimensions, it lay typically 13% above single crystals' measured values and 50% above polycrystals', and one in ten was off by a factor of 2."}, "notes": ["Ba and Ca are ordered here on sites with like surroundings, over which a real sample may mix them at random. The conductivity is the ordered model's. Scattering by disorder is left out, so the disordered alloy's may be several times lower, above all where it mixes unlike masses.", "The conductivity is a mean over directions, for the perfect lattice as it is at 0 K, whether or not that survives to this temperature.", "The force constants were fitted to the forces in 118 randomly displaced supercells, with Born charges found by perturbation theory with r²SCAN.", "The strongest bonds set the cubic forces' share, which says little of a loosely held atom.", "The carriers' medians are weighted by the heat that each mode carries, and that of the free path needn't be the product of the other two. These medians follow whichever modes still carry the heat, so more scattering can raise them.", "Branches are counted from the lowest at each wavevector.", "The phonons' mesh has 810 wavevectors, and a listed mode's share of the heat is that of all its equivalent wavevectors together. The modes nearest Γ also stand for the longer waves that the mesh misses, so their shares, and those of the lowest frequencies, depend on the mesh.", "Tunnelling between branches is in the conductivity, and is left out of the shares of the heat and of the medians.", "An element's sites are numbered in the order in which the structure lists them.", "Wavevectors q are in the reciprocal axes of the conventional cell.", "The values leave out spin–orbit coupling."], "caution": "The crystal's structure or ground state is in some doubt; see the notes after the results.", "values": {"conductivity_W_per_m_K": 0.96, "conductivity_by_axis_W_per_m_K": {"a": 0.81, "b": 0.93, "c": 1.1}, "isotopically_pure_conductivity_W_per_m_K": 0.97, "conductivity_in_100_nm_grains_W_per_m_K": 0.72, "conductivity_by_axis_within_one_100_nm_grain_W_per_m_K": {"a": 0.6, "b": 0.66, "c": 0.92}, "frequency_below_which_heat_is_carried_in_100_nm_grains_cm-1": {"50%": 33, "90%": 114}, "percent_of_heat_by_the_lowest_three_branches_in_100_nm_grains": 54, "lattice_thermal_diffusivity_mm2_per_s": 1.0, "isochoric_heat_capacity_MJ_per_m3_K": 0.95, "heat_carriers": {"median_free_path_nm": 18, "median_speed_km_per_s": 1.6, "median_lifetime_ps": 11, "percent_of_heat_capacity_that_carries_half_the_heat": 1.2}, "frequency_below_which_heat_is_carried_cm-1": {"50%": 25, "90%": 94}, "percent_of_heat_by_frequency_cm-1": {"0 to 20": 41, "20 to 40": 26, "40 to 60": 14, "60 to 80": 5, "80 to 100": 4, "100 to 120": 2, "120 to 140": 1, "140 to 160": 3, "over 160": 3}, "percent_of_heat_by_branch": {"1": 20, "2": 24, "3": 22, "4": 2, "5": 2, "6": 2, "7 to 36": 30}, "modes_that_carry_the_most_heat": [{"branch": 3, "at": "q = (0, 1/5, 0)", "equivalent_wavevectors": 2, "frequency_cm-1": 12, "speed_km_per_s": 3.1, "lifetime_ps": 140, "percent_of_heat": 4.5}, {"branch": 2, "at": "q = (1/9, 0, 0)", "equivalent_wavevectors": 2, "frequency_cm-1": 9, "speed_km_per_s": 1.9, "lifetime_ps": 170, "percent_of_heat": 2.8}, {"branch": 2, "at": "q = (0, 0, 1/9)", "equivalent_wavevectors": 2, "frequency_cm-1": 10, "speed_km_per_s": 1.9, "lifetime_ps": 150, "percent_of_heat": 2.6}, {"branch": 3, "at": "q = (1/9, 1/5, 0)", "equivalent_wavevectors": 4, "frequency_cm-1": 18, "speed_km_per_s": 2.9, "lifetime_ps": 34, "percent_of_heat": 2.0}, {"branch": 3, "at": "q = (1/9, 1/5, 1/9)", "equivalent_wavevectors": 8, "frequency_cm-1": 23, "speed_km_per_s": 2.8, "lifetime_ps": 17, "percent_of_heat": 1.8}, {"branch": 2, "at": "q = (0, 1/5, 1/9)", "equivalent_wavevectors": 4, "frequency_cm-1": 12, "speed_km_per_s": 1.9, "lifetime_ps": 63, "percent_of_heat": 1.6}, {"branch": 3, "at": "q = (1/9, 0, 0)", "equivalent_wavevectors": 2, "frequency_cm-1": 10, "speed_km_per_s": 2.1, "lifetime_ps": 79, "percent_of_heat": 1.6}, {"branch": 1, "at": "q = (1/9, 1/5, 1/9)", "equivalent_wavevectors": 8, "frequency_cm-1": 11, "speed_km_per_s": 1.5, "lifetime_ps": 48, "percent_of_heat": 1.5}], "heat_capacity_weighted_anharmonic_linewidth_percent_of_frequency": 2.7, "cubic_forces_at_classical_thermal_displacements_percent_of_harmonic": 20, "four_phonon_percent_of_heat_carrying_phonons_scattering": 10, "tunnelling_percent_of_conductivity": 11}, "structure": {"cell": {"a": 7.947, "b": 17.17, "c": 7.553}, "sites": [["Ba", "4a", 0, 0, 0.25], ["Ba", "8j", 0.2141, 0.3167, 0], ["Ca", "4b", 0.5, 0, 0.25], ["Sn", "8j", 0.2264, 0.6164, 0]], "relaxed_in": "r²SCAN", "starting_structure": "a calculated one from the Alexandria database"}, "ground_state": {"method": "r²SCAN", "program": "dft", "energy_above_hull_meV_per_atom": 58, "magnetic_order": "none"}, "notes_on_the_results": {"notes": ["The conductivity would be 10% higher without four-phonon scattering, and unchanged in the relaxation-time approximation.", "Our own correction for the longest sound waves, which phono3py's mesh samples poorly, gives 11% of the conductivity.", "The grains' walls are taken to scatter every phonon. The conductivity in grains includes 0.10 W/(m K) of tunnelling, which was calculated again with the walls' scattering added to the modes' widths. The values by axis within one grain include tunnelling.", "Tunnelling isn't calculated again for the mean values without four-phonon scattering and with one isotope of each element, but is held at 0.10 W/(m K).", "By the fitted force constants, the lowest optical mode at Γ is 39 cm⁻¹, with 61% of its kinetic energy on Ba (61% on Ba2) and 34% on Sn; and the lowest mode of the waves that double the cell, at q = (1/2, 1/2, 0), is 21 cm⁻¹, with 79% of its kinetic energy on Ba (54% on Ba2 and 25% on Ba1) and 21% on Sn. Under 40 cm⁻¹ the fit can be off by tens of cm⁻¹, and can hide a weak instability. A mode can be low because its atoms are heavy, so these shares needn't show which atom is held most loosely.", "A separate calculation of its harmonic spectrum, by frozen waves, found no imaginary mode at its own wavevectors.", "The remaining notes are on the crystal's structure and ground state.", "In r²SCAN, a gap as narrow as this crystal's is often half the real one, or less."]}, "run_times": {"this_property": ["Drawing of randomly displaced supercells: 1 s on 4 vCPUs (Intel Xeon).", "r²SCAN single point, 122 runs: from 18 s (36 atoms, 18 k-points) to 3.3 min (60 atoms, 24 k-points) on 16 vCPUs, summing to 1.8 h.", "r²SCAN DFPT permittivity and Born charges with their ground state (12 atoms, 75 k-points, 600-point k-mesh for the density and further k-points of its own for the field's response): 2.8 min on 16 vCPUs (Intel Xeon).", "phono3py and FourPhonon, phonon Boltzmann transport with three-phonon scattering and randomly sampled four-phonon processes, after a fit of force constants to given forces (12 atoms, 810 three-phonon q-points): 4.6 min on 16 vCPUs (AMD EPYC).", "Together these used 30 vCPU-hours."]}}